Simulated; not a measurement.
{"formula": "Cd3(C4O4)2(OH)2", "space_group": "C2/m", "property": "electric field gradients and quadrupole couplings", "method": {"name": "r²SCAN+rVV10", "program": "dft", "known_error": "In our tests on 74 crystals, 83 quadrupole couplings of various elements lay typically 10% from the measured ones, and within 25% four times in five, though small ones can be far off."}, "notes": ["The gradients are for atoms at rest. Vzz is the tensor's principal value of largest size. A coupling is the size of eQVzz/h, for the isotope's tabulated quadrupole moment Q (Stone, IAEA, INDC(NDS)-0833, 2021). A site's number counts its element's sites in the structure's order.", "Our tests had no ²H. Where water or a CH₃, NH₃ or NH₄ group turns, a measured coupling is an average, and can be far smaller.", "The remaining notes are on the crystal's structure and ground state.", "The gap of an oxide of Zn, Cd, In or tetravalent Sn in r²SCAN+rVV10 is often half the real one."], "caution": "Some of these results are doubtful; see the notes after them.", "structure": {"cell": {"a": 13.026, "b": 7.18, "c": 12.684, "beta": 116.44}, "sites": [["Cd", "4e", 0.25, 0.25, 0], ["Cd", "4f", 0.25, 0.25, 0.5], ["Cd", "4i", 0.2092, 0, 0.2152], ["H", "4i", 0.0796, 0, 0.9678], ["H", "4i", 0.3658, 0, 0.4417], ["C", "4i", 0.3723, 0, 0.7353], ["C", "4i", 0.4748, 0, 0.1145], ["C", "8j", 0.0099, 0.103, 0.6363], ["C", "8j", 0.0537, 0.3562, 0.1848], ["C", "8j", 0.1243, 0.1013, 0.7355], ["O", "4i", 0.161, 0, 0.021], ["O", "4i", 0.2829, 0, 0.4078], ["O", "4i", 0.2844, 0, 0.6374], ["O", "4i", 0.3768, 0, 0.0277], ["O", "8j", 0.0544, 0.1837, 0.1756], ["O", "8j", 0.0579, 0.2297, 0.4189], ["O", "8j", 0.1914, 0.2272, 0.7989]], "relaxed_in": "r²SCAN+rVV10", "starting_structure": "a measured one from the Crystallography Open Database"}, "values": {"sites": {"Cd1": {"Vzz_1e21_V_per_m2": -11.4, "asymmetry": 0.49}, "Cd2": {"Vzz_1e21_V_per_m2": 8.07, "asymmetry": 0.75}, "Cd3": {"Vzz_1e21_V_per_m2": -10.0, "asymmetry": 0.02}, "H1": {"Vzz_1e21_V_per_m2": 4.05, "asymmetry": 0.01, "isotope": "2H", "quadrupole_coupling_size_MHz": 0.28, "highest_NQR_line_MHz": 0.21}, "H2": {"Vzz_1e21_V_per_m2": 4.23, "asymmetry": 0.01, "isotope": "2H", "quadrupole_coupling_size_MHz": 0.292, "highest_NQR_line_MHz": 0.22}, "C1": {"Vzz_1e21_V_per_m2": 3.48, "asymmetry": 0.64}, "C2": {"Vzz_1e21_V_per_m2": 3.59, "asymmetry": 0.74}, "C3": {"Vzz_1e21_V_per_m2": 3.69, "asymmetry": 0.45}, "C4": {"Vzz_1e21_V_per_m2": 3.43, "asymmetry": 0.43}, "C5": {"Vzz_1e21_V_per_m2": 3.36, "asymmetry": 0.73}, "O1": {"Vzz_1e21_V_per_m2": 9.85, "asymmetry": 0.15, "Vzz_axis": "towards a neighbouring H", "isotope": "17O", "quadrupole_coupling_size_MHz": 6.1, "highest_NQR_line_MHz": 1.82}, "O2": {"Vzz_1e21_V_per_m2": 10.3, "asymmetry": 0.19, "Vzz_axis": "towards a neighbouring H", "isotope": "17O", "quadrupole_coupling_size_MHz": 6.39, "highest_NQR_line_MHz": 1.9}, "O3": {"Vzz_1e21_V_per_m2": 10.1, "asymmetry": 0.92, "Vzz_axis": "towards a neighbouring C", "isotope": "17O", "quadrupole_coupling_size_MHz": 6.25, "highest_NQR_line_MHz": 1.67}, "O4": {"Vzz_1e21_V_per_m2": 9.94, "asymmetry": 0.94, "Vzz_axis": "towards a neighbouring C", "isotope": "17O", "quadrupole_coupling_size_MHz": 6.15, "highest_NQR_line_MHz": 1.64}, "O5": {"Vzz_1e21_V_per_m2": -11.7, "asymmetry": 0.66, "Vzz_axis": "at 88° to its shortest bond (to C)", "isotope": "17O", "quadrupole_coupling_size_MHz": 7.22, "highest_NQR_line_MHz": 2.02}, "O6": {"Vzz_1e21_V_per_m2": -12.3, "asymmetry": 0.64, "Vzz_axis": "at 86° to its shortest bond (to C)", "isotope": "17O", "quadrupole_coupling_size_MHz": 7.6, "highest_NQR_line_MHz": 2.14}, "O7": {"Vzz_1e21_V_per_m2": -13.2, "asymmetry": 0.72, "Vzz_axis": "at 89° to its shortest bond (to C)", "isotope": "17O", "quadrupole_coupling_size_MHz": 8.2, "highest_NQR_line_MHz": 2.27}}}, "ground_state": {"method": "r²SCAN+rVV10", "program": "dft", "energy_above_hull_meV_per_atom": 313, "magnetic_order": "none"}, "notes_on_the_results": {"notes": ["By Löwdin's projections, O5's p orbital along the axis of Vzz holds 1.82 electrons, and the two across it 1.53 each on average; O6's p orbital along the axis of Vzz holds 1.83 electrons, and the two across it 1.53 each on average; O7's p orbital along the axis of Vzz holds 1.85 electrons, and the two across it 1.55 each on average. These counts move charge from anions to cations, so they compare only between sites with like neighbours, and to about 0.03 electron. In our tests such counts followed large changes of a gradient, but not always those of about 10%.", "Where the asymmetry is near 1, Vzz's sign and axis say little."]}, "run_times": {"this_property": ["r²SCAN+rVV10 single point with electric field gradients (46 atoms, 81 k-points): 19 s on 16 vCPUs (AMD EPYC).", "r²SCAN+rVV10 single point (46 atoms, 81 k-points): 27 s on 16 vCPUs (AMD EPYC).", "Together these used 12 vCPU-minutes."]}}